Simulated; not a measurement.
{"formula": "MgSO4", "space_group": "Pnma", "property": "band gap under pressure", "method": {"name": "r²SCAN, from cells of slightly less and more volume with the shape and atoms relaxed, at 0 K", "program": "dft", "known_error": "In our tests of r²SCAN on nine mostly stiff crystals without moments, the gap's dE/d ln V was on average 1.0 eV from the measured one and its dE/dP 7 meV per GPa, though a soft crystal's error per GPa can be many times that."}, "notes": ["The remaining notes are on the crystal's structure and ground state.", "A crystal with this formula and space group has been made, but this one began from another, predicted structure, and needn't have the same arrangement of atoms.", "The gap in r²SCAN is typically 20 to 30% too narrow, by our tests."], "structure": {"cell": {"a": 9.795, "b": 5.896, "c": 4.84}, "sites": [["Mg", "4c", 0.2207, 0.25, 0.0626], ["S", "4c", 0.4048, 0.25, 0.6209], ["O", "4c", 0.0511, 0.25, 0.8241], ["O", "4c", 0.3796, 0.25, 0.3237], ["O", "8d", 0.1632, 0.5515, 0.2575]], "relaxed_in": "r²SCAN", "starting_structure": "a calculated one from the Alexandria database"}, "values": {"gap_slope_with_pressure_meV_per_GPa": 88.5, "gap_slope_with_log_volume_eV": -3.39, "least_direct_gap_slope_with_log_volume_eV": -2.71, "hydrostatic_bulk_modulus_GPa": 38.3}, "measured": ["Measured on MgSO4 (Cmcm): bulk modulus 64.11 GPa (neutron powder diffraction to 6.4 GPa at room temperature)."], "ground_state": {"method": "r²SCAN", "program": "dft", "energy_above_hull_meV_per_atom": 10, "band_gap_eV": 6.82, "magnetic_order": "none"}, "notes_on_the_results": {"notes": ["With 2% less and more volume (steps of 0.02 in ln V), and the shape and atoms relaxed, the pressure changes by +0.80 and −0.74 GPa, which is a bulk modulus of 38.3 GPa. Each 1% of volume changes a by 0.32%, b by 0.34% and c by 0.34%.", "The r²SCAN gap changes by +65 meV when squeezed and by −70 meV when stretched, so dE/d ln V is −3.39 eV and dE/dP is 88.5 meV per GPa.", "The least direct gap changes by +52 meV when squeezed and by −56 meV when stretched, so its dE/d ln V is −2.71 eV and its dE/dP is 70.8 meV per GPa.", "The remaining notes are on the crystal's structure and ground state.", "The crystal lies 10 meV per atom above another structure of this formula, a measured one (COD 2300128) in space group Cmcm."]}, "run_times": {"this_property": ["r²SCAN relaxation in a fixed cell, 6 runs (24 atoms, 144 k-points): from 9 s (3 steps) to 22 s (6 steps) on 16 vCPUs (AMD EPYC), summing to 88 s.", "r²SCAN single point with band energies, 3 runs (24 atoms, 36 k-points, bands at 74 k-points): 11 to 12 s each on 16 vCPUs (AMD EPYC), summing to 35 s.", "Together these used 33 vCPU-minutes."]}}